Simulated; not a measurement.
{"formula": "CdSnAsP", "space_group": "I2_12_12_1", "property": "point defect", "of": {"defect": "Sn vacancy"}, "method": {"name": "r²SCAN+rVV10 supercell at one k-point, searched from several starting structures in PBEsol, corrected for its size, and set against HSE06's band edges", "program": "VASP 6.6.1, with our DFT code for the band edges and the permittivity, and pydefect 0.10.1 for the correction", "known_error": "This sort of defect wasn't checked systematically, but donors' levels deeper than 0.1 eV were 0.4 eV from measured ones on average, and anion vacancies' 0.6 eV; formation energies were 0.5 eV off for Schottky and Frenkel pairs, nearly all in halides, and a like calculation of neutral oxygen vacancies was 0.8 eV off."}, "caution": "Some of these results are doubtful; see the notes after them.", "values": {"host_band_gap_eV": 0.75, "stable_charges": [2, 0], "transition_levels": [{"charges": "+2/0", "above_valence_band_eV": 0.0, "below_conduction_band_eV": 0.74}], "formation_energy_with_fermi_level_at_valence_band_top_eV": {"+2": 1.58, "+1": 1.73, "0": 1.59, "-1": 2.93}, "formation_energy_with_fermi_level_in_mid_gap_eV": 1.59, "growth_for_these_energies": {"favours_the_defect": "most", "chemical_potentials_from_elements_at_0_K_eV": {"Sn": -0.12}, "in_equilibrium_with": ["solid CdSnP₂ from the Materials Project", "solid CdP₂ from the Materials Project"]}, "opposite_growth": {"chemical_potentials_from_elements_at_0_K_eV": {"Sn": 0.0}, "in_equilibrium_with": ["elemental Sn"], "adds_to_formation_energy_eV": 0.12}}, "structure": {"cell": {"a": 5.967, "b": 6.04, "c": 11.78}, "sites": [["Cd", "4c", 0, 0.25, 0.1157], ["Sn", "4c", 0, 0.25, 0.6237], ["As", "4a", 0.2479, 0, 0.25], ["P", "4b", 0.25, 0.5122, 0]], "relaxed_in": "r²SCAN+rVV10", "starting_structure": "a calculated one, made by putting other elements into a structure from the Materials Project or the Crystallography Open Database and relaxing it with the learned potential PET-OMat"}, "ground_state": {"method": "r²SCAN+rVV10", "program": "our DFT code", "energy_above_hull_meV_per_atom": 4, "magnetic_order": "none"}, "notes_on_the_results": {"notes": ["Charges from +2 to −4 were calculated, in a supercell of 48 atoms whose images lie 11.2 Å apart. There, at one mean-value k-point, away from Γ, VASP relaxed 48 defect structures with PBEsol, and then, with r²SCAN+rVV10, the best at each charge that the defect held. A relaxation stops, often at its first step in the second functional, once it is predicted to gain under 4 meV more in the first or 8 meV in the second, and that gain is counted. One that runs out of steps may have up to 50 meV left. The size correction (after Kumagai and Oba) uses a static permittivity of 13.5 to 14.3 by axis, from our DFT code's perturbation theory with r²SCAN. That functional gives this crystal a direct gap of only 0.42 eV, so the permittivity is a rough one, from a coarse k-mesh that avoids the points of high symmetry.", "Aligned by the mean electrostatic potential, HSE06's valence-band top lies 0.19 eV below r²SCAN+rVV10's, and its conduction-band bottom 0.17 eV above r²SCAN+rVV10's, whose gap is 0.39 eV with the supercell's settings. These values leave out spin–orbit coupling, which narrows the ground state's gap by 0.04 eV. Unless it is said below, a deep level stays put while those edges move, so its depth changes by that edge's shift.", "The level (+2/0) takes more than one electron at once (negative U), and there the charge +1 lies 0.15 eV higher.", "At a charge of 0, one As atom nearby moves 2.4 Å, into the empty site, and then has 2 P at 2.37 Å and 1 As at 2.51 Å. At a charge of +2, one As atom nearby moves 2.4 Å, into the empty site, and then has 2 P at 2.37 Å and 1 As at 2.49 Å.", "These energies put the crystal 4 meV per atom above its competing phases of other formulas, which is within the functional's error, so it is taken as level with them, which narrows the chemical potentials' range or fixes them.", "At a charge of −2 or above, the vacancy's holes can bond the anions around it in many ways. So further starting structures brought those anions together, or moved one towards the empty site. The most promising new structures, if any, were also relaxed in r²SCAN+rVV10, and count where it finds them clearly lower. A still lower one isn't ruled out. That near the valence-band top, and at so high a charge, (+2/0) may not lie in the gap at all, given the error of the correction for the cell's size.", "With the Fermi level at the valence-band top, the formation energy is 4.14 eV at a charge of −2, 5.58 eV at −3 and 6.86 eV at −4. By these runs those charges are never stable, and in a larger cell the defect may not keep them.", "The level (+2/0) lies inside r²SCAN's own valence band, and would leave the gap if it moved with that edge to HSE06's. At a charge of 0 and +2 it has in effect become As on Sn's site beside a vacancy of As. No barrier to that change was calculated, so a plain vacancy may persist, with other levels. Only the nearest neighbours are listed, so longer bonds may be left out.", "Another form of this crystal is 2 meV per atom lower, so this one may be unstable to a distortion that this supercell can't hold.", "The remaining notes are on the crystal's structure and ground state.", "In r²SCAN+rVV10, a gap as narrow as this crystal's is often half the real one, or less."]}, "run_times": {"this_property": ["Our DFT code, r²SCAN single point, 2 runs (8 atoms): 11 s (48 k-points) and 15 s (200 k-points) on 4 vCPUs (AMD EPYC).", "Our DFT code, r²SCAN single point with band energies (8 atoms, 135 k-points, bands at 115 k-points): 12 s on 16 vCPUs (AMD EPYC).", "Our DFT code, r²SCAN single point with band energies, 2 runs (8 atoms, bands at 4 k-points): 9 s (5×5×5 k-mesh) and 16 s (135 k-points) on 4 vCPUs (AMD EPYC).", "Our DFT code, HSE06 single point (8 atoms, 75 k-points): 52 s on 16 vCPUs (AMD EPYC).", "Our DFT code, r²SCAN DFPT permittivity and Born charges with their ground state (8 atoms, 48 k-points): 4.8 min on 4 vCPUs (AMD EPYC).", "Our DFT code, r²SCAN DFPT Γ-point phonons with their ground state (8 atoms, 48 k-points): 12 min on 16 vCPUs (AMD EPYC).", "pydefect, finite-size charge corrections, 44 runs: 2 to 3 s each on 4 vCPUs, summing to 93 s.", "Its runs, timed or not, include those on the perfect crystal, and any on an element, but not those behind its hull of competing phases."]}}